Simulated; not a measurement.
{"formula": "C21H14ClFO2", "space_group": "P-1", "property": "band gap", "method": {"name": "HSE06, without phonons or spin–orbit coupling, but for the values that name the coupling", "program": "dft", "known_error": ""}, "notes": ["Coordinates of k are in the reciprocal axes of the conventional cell."], "values": {"band_gap_eV": 3.17, "gap_type": "direct", "valence_top_at": "zone-boundary point k = (0.5, 0, −0.5)", "conduction_bottom_at": "zone-boundary point k = (0.5, 0, −0.5)", "least_direct_gap_eV": 3.17, "band_gap_with_spin_orbit_eV": 3.17}, "structure": {"cell": {"a": 8.776, "b": 9.519, "c": 11.296, "alpha": 101.63, "beta": 103.09, "gamma": 113.5}, "sites": [["C", "2i", -0.0095, 0.061, 0.1819], ["C", "2i", 0.0095, 0.6418, 0.6126], ["C", "2i", 0.0164, 0.1606, 0.1068], ["C", "2i", 0.0421, 0.4941, 0.7597], ["C", "2i", 0.1022, 0.3682, 0.9335], ["C", "2i", 0.1155, 0.6132, 0.705], ["C", "2i", 0.142, 0.5961, 0.2804], ["C", "2i", 0.1353, 0.0559, 0.2572], ["C", "2i", 0.173, 0.4512, 0.4268], ["C", "2i", 0.1665, 0.4681, 0.855], ["C", "2i", 0.1859, 0.2551, 0.106], ["C", "2i", 0.2202, 0.3528, 0.0231], ["C", "2i", 0.2503, 0.5699, 0.3743], ["C", "2i", 0.3059, 0.1514, 0.2613], ["C", "2i", 0.3307, 0.2505, 0.1859], ["C", "2i", 0.3355, 0.1021, 0.6391], ["C", "2i", 0.3879, 0.9849, 0.6039], ["C", "2i", 0.3989, 0.2006, 0.7667], ["C", "2i", 0.4366, 0.9415, 0.1735], ["C", "2i", 0.4894, 0.8235, 0.1399], ["C", "2i", 0.4956, 0.0343, 0.3022], ["H", "2i", 0.0381, 0.6913, 0.0819], ["H", "2i", 0.0664, 0.7336, 0.5702], ["H", "2i", 0.0965, 0.835, 0.9522], ["H", "2i", 0.1396, 1.0129, 0.8166], ["H", "2i", 0.2041, 0.6897, 0.2409], ["H", "2i", 0.258, 0.6826, 0.7358], ["H", "2i", 0.2453, 0.1168, 0.5657], ["H", "2i", 0.3585, 0.4183, 0.0323], ["H", "2i", 0.3413, 0.9092, 0.5048], ["H", "2i", 0.3925, 0.6418, 0.4075], ["H", "2i", 0.352, 0.9622, 0.1007], ["H", "2i", 0.3603, 0.2942, 0.7935], ["H", "2i", 0.4634, 0.3241, 0.188], ["H", "2i", 0.4429, 0.7499, 0.04], ["O", "2i", 0.3252, 0.5327, 0.8675], ["O", "2i", 0.4474, 0.1512, 0.3444], ["Cl", "2i", 0.3046, 0.4191, 0.5462], ["F", "2i", 0.1119, 0.9575, 0.3289]], "relaxed_in": "r²SCAN+rVV10", "starting_structure": "a measured one from the Crystallography Open Database"}, "ground_state": {"method": "r²SCAN+rVV10", "program": "dft", "energy_above_hull_meV_per_atom": 249, "band_gap_eV": 2.45, "magnetic_order": "none"}, "notes_on_the_results": {"notes": ["Spin–orbit coupling doesn't change the gap in r²SCAN on this structure, and so is taken not to change HSE06's.", "The remaining notes are on the crystal's structure and ground state.", "Its volume ends 8% smaller than in the measured structure from which it began. The calculation leaves out thermal and zero-point expansion."]}, "run_times": {"this_property": ["HSE06 single point with band energies (78 atoms, 12 k-points, bands at 6 k-points): 42 s on 32 vCPUs (Intel Xeon).", "r²SCAN single point, 2 runs (78 atoms): 19 s (12 k-points) and 37 s (60 k-points) on 16 vCPUs (Intel Xeon).", "r²SCAN single point with band energies, 3 runs (78 atoms, 12 k-points): from 26 s (bands at 30 k-points) to 55 s (bands at 69 k-points) on 16 vCPUs (Intel Xeon), summing to 1.9 min.", "r²SCAN+SOC single point with band energies (78 atoms, 12 k-points, with a search for the band edges over many further k-points): 42 s on 16 vCPUs (Intel Xeon).", "Together these used 78 vCPU-minutes.", "Of these, the runs added for a study of the band edges with spin–orbit coupling (methods run: r²SCAN, r²SCAN+SOC) used 56 vCPU-minutes.", "A calculation may also rest on runs that weren't added for it."]}}